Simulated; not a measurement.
{"formula": "NaSrI3", "space_group": "P-6", "property": "Bader charges", "method": {"name": "r²SCAN+rVV10, with Bader's analysis of the density", "program": "our DFT code", "known_error": "In our tests on over 100 crystals, our DFT code's and VASP's mean charges of an element differed by 0.01 e in the median, and by about 0.3 e at most, in perchlorates, where our DFT code's match a calculation with all the electrons."}, "notes": ["A Bader charge is not an oxidation state: in a salt it's usually smaller, and in an alloy it also counts how the atoms share the space.", "Our own script averages the atoms' charges, and gives any maximum of the density on a bond between two like atoms of a non-metal or metalloid to those atoms.", "The values leave out spin–orbit coupling.", "The remaining notes are on the crystal's structure and ground state.", "The gap of a halide in r²SCAN+rVV10 is typically 25 to 35% too narrow, by our tests.", "With spin–orbit coupling a gap in r²SCAN+rVV10 is usually too narrow, so it needn't be nearer the real one than the gap without."], "caution": "The crystal's structure or ground state is in some doubt; see the notes after the results.", "values": {"mean_charges_e": {"Na": 0.87, "Sr": 1.54, "I": -0.8}, "mean_basin_volumes_Å3": {"Na": 11.0, "Sr": 21.2, "I": 56.4}}, "structure": {"cell": {"a": 7.636, "c": 4.225}, "sites": [["Na", "1a", 0, 0, 0], ["Sr", "1c", "1/3", "2/3", 0], ["I", "3k", 0.0096, 0.3307, 0.5]], "relaxed_in": "r²SCAN+rVV10", "starting_structure": "a calculated one from the Alexandria database"}, "ground_state": {"method": "r²SCAN+rVV10", "program": "our DFT code", "energy_above_hull_meV_per_atom": 104, "magnetic_order": "none"}, "notes_on_the_results": {"notes": ["The basins leave out 6% of the cell, where the density is under 0.001 electrons per bohr³.", "The remaining notes are on the crystal's structure and ground state.", "The crystal's relaxation moved far from the starting structure.", "Another structure of this formula, one built by analogy with a form of KSrI₃, in space group Cmcm, lies 63 meV per atom below the crystal."]}, "run_times": {"this_property": ["Our DFT code, r²SCAN+rVV10 single point with Bader charges (5 atoms, 225 k-points): 21 s on 4 vCPUs (Intel Xeon)."]}}